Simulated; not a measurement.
{"formula": "KMg4AsP2", "space_group": "P4/mmm", "property": "effective masses", "method": {"name": "r²SCAN without spin–orbit coupling or phonons, as the bare bands' conductivity masses, averaged over each edge's carriers at 300 K", "program": "The DFT code and BoltzTraP2 26.3.1", "known_error": "In our tests against HSE06 with spin–orbit coupling, r²SCAN's mean masses were 8% off for the electrons of 12 semiconductors and 13% off for the holes of nine, which were mostly too light."}, "notes": ["A carrier's mass is the harmonic mean over directions.", "The distance to the next band is the least at one k-point, among the states within 0.1 eV of the edge.", "Coordinates of k are in the reciprocal axes of the conventional cell.", "The remaining notes are on the crystal's structure and ground state.", "The gap in r²SCAN is typically 20 to 30% too narrow, by our tests."], "values": {"electron_mass_mₑ": 0.42, "electron_masses_by_direction_mₑ": {"in the ab plane": 0.35, "along c": 0.71}, "electron_density_of_states_mass_mₑ": 0.43, "effective_density_of_conduction_states_at_300_K_per_cm3": 7.1e+18, "conduction_bottom_at": "M", "distance_to_the_next_conduction_band_eV": 1.31, "hole_mass_mₑ": 0.91, "hole_masses_by_direction_mₑ": {"in the ab plane": 1.2, "along c": 0.61}, "hole_density_of_states_mass_mₑ": 2.7, "effective_density_of_valence_states_at_300_K_per_cm3": 1.1e+20, "valence_top_at": "near k = (0.12, 0.13, 0)", "distance_to_the_next_valence_band_eV": 0.21}, "structure": {"cell": {"a": 4.375, "c": 10.229}, "sites": [["K", "1a", 0, 0, 0], ["Mg", "4i", 0, 0.5, 0.3348], ["As", "1b", 0, 0, 0.5], ["P", "2h", 0.5, 0.5, 0.2118]], "relaxed_in": "r²SCAN", "starting_structure": "a calculated one from the Alexandria database"}, "ground_state": {"method": "r²SCAN", "program": "dft", "energy_above_hull_meV_per_atom": 59, "magnetic_order": "none"}, "run_times": {"this_property": ["r²SCAN single point with band energies, 2 runs (8 atoms, 64 k-points): 9 s (bands at 40 k-points) and 12 s (bands at 30 k-points) on 4 vCPUs (Intel Xeon).", "r²SCAN single point with band energies, 4 runs (8 atoms, 64 k-points): from 6 s (bands at 199 k-points) to 19 s (bands at 320 k-points) on 16 vCPUs (Intel Xeon), summing to 45 s.", "BoltzTraP2, band interpolation and Boltzmann transport (8 atoms, 4 bands, 486 irreducible k-points): 24 s on 4 vCPUs (AMD EPYC).", "Together these used 15 vCPU-minutes."]}}